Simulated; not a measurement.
{"formula": "Ba2La2Cu2Fe2O11", "space_group": "P4mm", "property": "relaxed structure and formation energy", "method": {"name": "r²SCAN+U (U = 2.5 eV on Fe)", "program": "dft", "known_error": "On oxides and halides with a U in our tests, it missed measured formation enthalpies by 0.03 eV per atom and volumes by 1% on average. Its competing phases and elements may have used any of our builds. Put on one zero, their energies agreed within 0.13 meV per atom in nine of ten, but about one magnetic run in fifty ended in another state."}, "notes": ["A learned potential took the relaxation's first steps, and DFT finished it. No distortion of lower symmetry was looked for, except any that an order of spins or orbitals brings, so the crystal may be unstable against one.", "The hull is built from a list of measured and predicted phases of these elements, in the same method. Most of those were relaxed by a learned potential and then loosely by DFT, which in a few left the potential's cell as it was.", "The energies of the metals with a U, and of O₂, F₂ and Cl₂, each have a shift that is fitted to measured formation enthalpies.", "The states at the Fermi level are averaged over about 0.1 eV.", "A label such as Cu1 counts that element's sites, in the structure's order.", "Our list of phases has no other structure of this formula, so none was compared.", "The relaxed crystal is itself among the listed phases, one from the Materials Project.", "r²SCAN binds monovalent Cu in oxides too weakly against divalent Cu and the metal, by about 0.1 eV for each Cu atom in our test against measurement. So it makes Cu₂O unstable against CuO and Cu, though the real one is stable.", "r²SCAN+U can choose the wrong magnetic order, or give one to a crystal that really has none."], "caution": "Some of these results are doubtful; see the notes after them.", "structure": {"cell": {"a": 5.555, "c": 7.856}, "sites": [["Ba", "2c", 0.5, 0, 0], ["La", "2c", 0.5, 0, 0.4941], ["Cu", "1a", 0, 0, 0.7534], ["Cu", "1b", 0.5, 0.5, 0.2609], ["Fe", "1a", 0, 0, 0.2489], ["Fe", "1b", 0.5, 0.5, 0.7283], ["O", "1a", 0, 0, 0.004], ["O", "1a", 0, 0, 0.5041], ["O", "1b", 0.5, 0.5, 0.5002], ["O", "4d", 0.2533, 0.2533, 0.265], ["O", "4d", 0.2607, 0.2607, 0.7453]], "relaxed_in": "r²SCAN+U (U = 2.5 eV on Fe)", "before_relaxation": {"source": "a calculated one from the Alexandria database", "space_group": "P4mm", "cell": {"a": 5.61, "c": 7.934}, "sites": [["Ba", "2c", 0.5, 0, 0], ["La", "2c", 0.5, 0, 0.4967], ["Cu", "1a", 0, 0, 0.7544], ["Cu", "1b", 0.5, 0.5, 0.2591], ["Fe", "1a", 0, 0, 0.251], ["Fe", "1b", 0.5, 0.5, 0.7293], ["O", "1a", 0, 0, 0.0064], ["O", "1a", 0, 0, 0.503], ["O", "1b", 0.5, 0.5, 0.5014], ["O", "4d", 0.2542, 0.2542, 0.267], ["O", "4d", 0.2595, 0.2595, 0.7448]]}}, "values": {"formation_energy_eV_per_atom": -2.302, "energy_above_hull_meV_per_atom": 84, "band_gap_eV": 0.0, "states_at_fermi_level_per_eV_per_atom": 0.1, "unenhanced_sommerfeld_coefficient_mJ_per_K2_per_mol_of_atoms": 0.24, "density_g_per_cm3": 6.63, "volume_Å3_per_atom": 12.76, "magnetic_order": "ferrimagnetic", "kind_of_order_is_decided_in_this_method": true, "net_moment_μB_per_formula_unit": 6.02, "dimensions_of_bonding": 3, "is_polar": true, "nearest_neighbours_Å": {"Fe–O": 1.79, "Cu–O": 1.88, "La–O": 2.66, "Ba–O": 2.78}, "neighbours": {"Ba": "10 O (2 at 2.78, 4 at 2.80 and 4 at 2.86 Å)", "La": "12 O (4 at 2.66, 4 at 2.78 and 4 at 2.79 Å) [LaO₁₂ cuboctahedron]", "Cu1": "6 O (1 at 1.96, 1 at 1.97 and 4 at 2.05 Å) [CuO₆ octahedron]", "Cu2": "5 O (1 at 1.88 and 4 at 1.94 Å) [CuO₅ square pyramid]", "Fe1": "6 O (1 at 1.92, 4 at 1.99 and 1 at 2.00 Å) [FeO₆ octahedron, angles 86 to 94°]", "Fe2": "5 O (1 at 1.79 and 4 at 1.88 Å) [FeO₅ square pyramid]", "O1": "1 Fe at 1.92 Å, 1 Cu at 1.97 Å (Fe–O–Cu 180°) and 4 Ba at 2.78 Å", "O2 and O3": "1 Cu at 1.88 to 1.96 Å, 1 Fe at 1.79 to 2.00 Å (Cu–O–Fe 180°) and 4 La at 2.78 Å", "O4 and O5": "1 Cu at 1.94 to 2.05 Å, 1 Fe at 1.88 to 1.99 Å (Cu–O–Fe 175 to 178°), 2 La at 2.66 to 2.79 Å and 2 Ba at 2.80 to 2.86 Å"}, "shortest_distances_of_other_pairs_Å": {"La–Cu": 3.33, "La–Fe": 3.33, "Ba–Cu": 3.39, "Ba–Fe": 3.4, "Cu–Fe": 3.67, "Ba–La": 3.88, "Ba–Ba": 3.93, "La–La": 3.93}, "lowest_mixture_of_other_formulas": [{"formula": "BaLa2Fe2O7", "space_group": "I4/mmm", "share_of_atoms": 0.632, "formation_energy_eV_per_atom": -2.886, "structure_is_from": "the Materials Project"}, {"formula": "BaCu2O4", "space_group": "Cmmm", "share_of_atoms": 0.368, "formation_energy_eV_per_atom": -1.531, "structure_is_from": "our own calculations"}], "energy_above_that_mixture_meV_per_atom": 84}, "notes_on_the_results": {"notes": ["Through its 10 O, Ba shares faces with 4 Ba, 2 La, 2 Cu and 2 Fe, edges with 2 Cu and 2 Fe, and corners with 2 Ba and 8 La. Through its 12 O, La shares faces with 2 Ba, 4 La, 4 Cu and 4 Fe, and corners with 8 Ba and 4 La. Through its 6 O, Cu1 shares faces with 4 Ba and 4 La, and corners with 6 Fe. Through its 5 O, Cu2 shares faces with 4 La, edges with 4 Ba, and corners with 5 Fe. Through its 6 O, Fe1 shares faces with 4 Ba and 4 La, and corners with 6 Cu. Through its 5 O, Fe2 shares faces with 4 La, edges with 4 Ba, and corners with 5 Cu.", "The formation energy is relative to bcc Ba, double hcp La, fcc Cu, Fe's fitted energy and O₂'s fitted energy.", "Occupations of the d shells' natural orbitals, out of 1 for each spin, with U = 2.5 eV on Fe: Fe1, majority 1.00 × 3, 0.95 × 2 and minority 0.30, 0.29, 0.12 × 2, 0.11; Fe2, majority 1.00 × 3, 0.91, 0.85 and minority 0.36, 0.32, 0.17 × 2, 0.16.", "The electrons with a U may settle in several states, and this is the lowest that a search found in this cell.", "It has no gap, as the valence and conduction bands overlap, by at least 0.63 eV.", "The crystal comes out as a metal with its U, which suits insulators: a U favours moments, and an order of charges or orbitals that would open a gap can be missed."]}, "run_times": {"relaxation_and_ground_state": ["The learned potential PET-OMat, first guess at the structure, which DFT may not use (19 atoms): 10 s on 4 vCPUs (Intel Xeon).", "r²SCAN+U single point, 5 runs (19 atoms): from 59 s (108 k-points, light settings) to 1.7 min (108 k-points, spin-polarised, light settings) on 4 vCPUs (AMD EPYC), summing to 6.8 min.", "r²SCAN+U single point, 9 runs (38 atoms, spin-polarised, light settings): from 32 s (72 k-points) to 21 min (90 k-points) on 16 vCPUs (AMD EPYC), summing to 64 min.", "r²SCAN+U search for the lowest filling of the orbitals, 2 runs (19 atoms, 18 k-points, spin-polarised, light settings): 30 to 38 s each on 4 vCPUs (AMD EPYC).", "r²SCAN+U single point, 19 runs (19 atoms, spin-polarised): from 17 s (36 k-points, light settings) to 42 s (144 k-points, light settings) on 4 vCPUs (AMD EPYC), summing to 9.3 min.", "r²SCAN+U single point, 20 runs (spin-polarised): from 20 s (38 atoms, 72 k-points, light settings) to 2.0 min (38 atoms, 200 k-points) on 16 vCPUs, summing to 12 min.", "r²SCAN+U relaxation, 8 runs: from 27 s (19 atoms, 150 k-points, 9 steps) to 6.2 min (38 atoms, 5×5×5 k-mesh, spin-polarised, 15 steps) on 16 vCPUs, summing to 15 min.", "r²SCAN+U single point, with its SCF unconverged, 2 runs (38 atoms, 90 k-points, spin-polarised, light settings): 9.4 to 11 min each on 16 vCPUs (AMD EPYC).", "r²SCAN+U single point with band energies, 5 runs (19 atoms, 392 k-points, spin-polarised): from 33 s (bands at 24 k-points) to 79 s (bands at 299 k-points) on 16 vCPUs (AMD EPYC), summing to 3.9 min.", "Together these used 32 vCPU-hours."]}}